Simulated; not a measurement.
{"formula": "Na3Cd2NpSe6", "space_group": "C2/m", "property": "magnetic ground state among collinear orders", "method": {"name": "r²SCAN+rVV10", "program": "dft", "known_error": "On compounds of Ce, Yb and the actinides in our tests, it told rightly whether a magnet has a net moment or is an antiferromagnet in 29 of 41, and gave moments to 30 of 43 that have no magnetic order."}, "notes": ["The moments are spins alone, and a site's is that within a sphere whose radius is about 0.4 of its atom's shortest bond.", "A label such as Se1 counts that element's sites, in the structure's order.", "The values with spin–orbit coupling rest on a further run, with no atom moved and the spins started along c. All the others leave it out. A small change in an actinide's spin doesn't show that the coupling matters little.", "A partly filled 5f shell has several states in r²SCAN, and a calculation can end in one that is up to 0.1 eV per atom above the lowest, with another gap and another ranking of the magnetic orders.", "The moments on neptunium are the spins alone, without the orbital moment, which opposes the spin and is usually as large or larger. The real moments on neptunium, and their order, may be quite different, or they may vanish.", "r²SCAN puts the filled 5f levels of neptunium too high and the empty ones too low, so the real gap may be much wider than r²SCAN's."], "caution": "Some of these results are doubtful; see the notes after them.", "values": {"magnetic_order": "antiferromagnetic", "kind_of_order_is_decided_in_this_method": true, "net_moment_μB_per_formula_unit": 0.0, "site_moments_μB": {"Np": [2.67, -2.67], "Se1": [0.09, -0.09], "Se2": [0.09, -0.09]}, "with_spin_orbit": {"sizes_of_spin_moments_μB": {"Np": 2.45}}, "without_it_on_the_same_k_points": {"sizes_of_spin_moments_μB": {"Np": 2.67}}, "list_of_orders": [{"order": "the ground state's order (spins opposed in 2/3 of the Np–Np pairs at 6.93 Å and none at 7.33 Å)", "energy_meV_per_magnetic_atom": -11.3}, {"order": "spins opposed in 2/3 of the Np–Np pairs at 6.93 Å and all at 7.33 Å", "energy_meV_per_magnetic_atom": -11.0}, {"order": "spins opposed in none of the Np–Np pairs at 6.93 Å and all at 7.33 Å", "energy_meV_per_magnetic_atom": -0.5}, {"order": "parallel spins", "energy_meV_per_magnetic_atom": 0}]}, "structure": {"cell": {"a": 6.928, "b": 12.014, "c": 7.327, "beta": 108.36}, "sites": [["Na", "2a", 0, 0, 0], ["Na", "4g", 0, 0.3308, 0], ["Cd", "4h", 0, 0.1667, 0.5], ["Np", "2d", 0, 0.5, 0.5], ["Se", "4i", 0.2516, 0, 0.7313], ["Se", "8j", 0.2406, 0.3369, 0.7321]], "relaxed_in": "r²SCAN+rVV10", "starting_structure": "a calculated one from the Alexandria database"}, "ground_state": {"method": "r²SCAN+rVV10", "program": "dft", "energy_above_hull_meV_per_atom": null}, "notes_on_the_results": {"notes": ["By their coarse meshes of k-points, the list's energies can be several meV off.", "Spins are opposed in 2/3 of the Np–Np pairs at 6.93 Å and in none at 7.33 Å. The spins form alternating (010) layers, 6.0 Å apart. With its spins parallel, the net moment is 2.00 μB per formula unit, which counts the spin outside the spheres too.", "This is the lowest state found from seven collinear starts. The list's distances and energies, per Np, are from rougher runs with fewer k-points, on the structure relaxed from parallel spins. With the full k-points, and relaxed only where that promised a gain, this state lies 10.4 meV per Np below parallel spins. Relaxing this order promised next to no gain, so its structure is the one to which the parallel start relaxed. The list leaves out the state without moments, which lies at +1142.", "The ground state's band edges weren't searched for again with spin–orbit coupling, so its gap with that may be too wide.", "A run with spin–orbit coupling can settle in several states, so it was started both afresh and from the saved density of a run without the coupling. The start from the density gives the values with the coupling, since it ended 32 meV per Np atom below the fresh start, which had a gap of 0.51 eV. These starts can't rule out a still lower state. Each run that read the density was on the DFT code, and its time includes a repeat of the run that saved it."]}}